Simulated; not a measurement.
{"material": "amorphous Si oxynitride with 40% N", "nominal_atomic_percent": {"N": 25.0, "O": 37.5, "Si": 37.5}, "how_its_cells_were_made": "The learned potential PET-MAD-S 1.6 cooled 6 melts of about 96 atoms (starting temperature 3600 to 4100 K) at 78 to 90 K/ps, with its pressure corrected to DFT's, to 45% of their starting temperature, and then to 300 K in a few ps. VASP, in r²SCAN+rVV10 without spin, then relaxed each glass's atoms and volume at 0 K. Springs kept the hot anions from pairing. So fast a quench leaves more disorder than a real glass has, and the composition may really crystallise or unmix.", "cell": "Number 3 of 6. One cell's values scatter about the glass's.", "atoms_in_the_cell": {"N": 24, "O": 36, "Si": 36}, "structure": {"method": "A learned potential's quench, last relaxed in r²SCAN+rVV10 by our DFT code.", "cubic_cell_side_angstrom": 10.55, "positions_angstrom": {"N": [[6.64, 4.27, 6.12], [3.03, 4.41, 7.96], [6.85, 5.47, 1.41], [8.08, 9.47, 1.89], [9.45, 7.92, 4.33], [8.16, 5.33, 4.03], [6.62, 1.62, 5.11], [4.3, 3.08, 5.65], [3.73, 0.11, 8.86], [10.05, 8.37, 10.51], [5.73, 8.02, 2.36], [3.31, 6.44, 2.23], [6.82, 9.41, 4.36], [9.0, 5.86, 9.66], [9.91, 1.64, 6.33], [9.21, 6.64, 1.8], [1.45, 3.52, 6.07], [7.98, 9.7, 6.42], [0.19, 9.61, 2.24], [3.03, 6.09, 9.7], [5.84, 0.56, 2.6], [5.85, 2.08, 7.92], [0.38, 2.36, 3.72], [2.71, 4.33, 3.89]], "O": [[3.72, 3.79, 0.06], [3.67, 2.05, 3.07], [1.07, 10.22, 7.68], [0.54, 5.74, 3.49], [3.47, 10.1, 3.65], [2.11, 8.07, 0.75], [2.1, 1.96, 0.16], [4.85, 7.25, 0.13], [6.97, 2.44, 10.51], [5.36, 10.43, 6.63], [0.69, 6.7, 8.51], [7.4, 7.73, 0.17], [0.37, 10.3, 4.87], [4.1, 7.77, 4.63], [8.57, 5.82, 6.98], [9.04, 3.9, 0.86], [2.78, 1.59, 7.03], [7.71, 2.62, 2.54], [8.8, 8.16, 8.27], [7.09, 7.13, 5.6], [0.47, 2.07, 8.44], [5.67, 4.52, 9.18], [8.96, 0.65, 3.67], [2.98, 9.54, 6.24], [1.66, 8.26, 4.2], [9.23, 1.22, 1.02], [5.43, 5.75, 3.74], [5.7, 3.44, 3.34], [1.11, 4.27, 9.76], [8.04, 3.58, 8.55], [3.7, 0.17, 1.09], [1.6, 4.37, 1.57], [6.64, 10.04, 8.81], [9.15, 0.16, 8.65], [1.43, 10.23, 10.31], [10.31, 4.37, 7.67]], "Si": [[7.55, 5.55, 5.74], [8.9, 4.9, 8.25], [2.03, 5.39, 2.75], [6.57, 1.9, 3.43], [5.94, 2.83, 6.24], [3.29, 6.99, 0.55], [4.6, 7.06, 3.28], [0.2, 2.95, 7.08], [6.66, 10.52, 5.63], [2.1, 3.55, 0.28], [1.34, 3.43, 4.43], [8.08, 9.6, 8.11], [2.99, 3.19, 6.75], [4.09, 3.34, 4.0], [8.54, 5.44, 0.72], [4.06, 4.74, 9.32], [6.72, 4.98, 3.09], [0.25, 8.99, 3.92], [10.38, 0.72, 7.79], [10.18, 1.21, 4.68], [9.49, 6.35, 3.46], [1.73, 5.43, 8.8], [8.74, 8.14, 1.04], [6.58, 3.14, 9.07], [0.85, 9.07, 0.71], [6.57, 9.49, 2.73], [2.81, 0.53, 10.33], [4.12, 0.58, 2.59], [6.18, 7.07, 0.99], [9.31, 0.08, 2.18], [3.03, 8.98, 4.74], [9.84, 7.31, 9.18], [5.39, 0.39, 8.19], [8.24, 2.51, 1.0], [2.64, 0.04, 7.43], [7.96, 8.43, 5.21]]}}, "density": {"method": "The volume that VASP's r²SCAN+rVV10 gave after the learned potential's quench.", "known_error": "It was 4% from the measured density (root mean square) in 45 oxide glasses and dense films.", "g_per_cm3": 2.72}, "thermal_conductivity": {"method": "Calculated by the harmonic theory of Allen and Feldman, in r²SCAN+rVV10 without spin, by our plane-wave PAW DFT code. That relaxed the cell's atoms again at its volume, to 0.003 eV/Å, and found its force constants by perturbation theory, at 500 eV and Γ. They were interpolated to 4×4×4 wavevectors, with the long-ranged forces of the Born charges. A mode's diffusivity sums its couplings to the others by the heat flux, and we gave that sum's delta function a Gaussian's standard deviation of 1.8 meV, which is four spacings of the lower half of the modes. The modes have Bose–Einstein statistics, and the structure is frozen at every temperature. Anharmonicity, the long free paths of sound waves, any electrons' heat and a film's interfaces are left out.", "known_error": "It usually reads low, and it failed its check on films. For about 55 bulk oxide glasses at room temperature, it gave a median 0.8 of the measured value, and 0.65 to 1.1 for eight in ten. About a quarter of those were measured as diffusivities, which we multiplied by our own heat capacities. For 19 oxide and nitride films the median was 0.8 too, but that range was 0.5 to 1.6, and it predicted the changes between one laboratory's films no better than assuming none. In–Zn and In–Ga–Zn oxides read 0.45 to 0.75, and no oxide of Hf or Zr could be checked. Other temperatures are nearly unchecked, and the cold values can be much lower still, as Si₃N₄'s was at 100 K.", "at_300_k_w_per_m_k": 1.09, "along_x_y_and_z_at_300_k_w_per_m_k": [1.13, 1.1, 1.04], "by_temperature_w_per_m_k": {"100 K": 0.439, "150 K": 0.673, "200 K": 0.851, "250 K": 0.985, "300 K": 1.09, "400 K": 1.23, "500 K": 1.32, "600 K": 1.37}}, "dielectric_response": {"method": "Perturbation theory in r²SCAN+rVV10 by our DFT code, on a shifted 2×2×2 mesh, with the ions' part from the harmonic modes at Γ. One soft mode can dominate that part in a cell.", "known_error": "These weren't themselves checked against measurements. In 356 oxide cells both constants were a median 2% above those of a method in VASP, whose static constant erred by about 25% against measured oxides. That one was 1.6 to 1.8 times too high for five of nine films with much La or Zr, and only 0.4 to 0.6 of the four highest measured constants, those of Nb₂O₅, SrTa₂O₆, LaLuO₃ and a bismuth borate.", "electronic_dielectric_constant": 2.97, "static_dielectric_constant": 6.09, "mean_born_charges_e": {"N": -2.14, "O": -1.81, "Si": 3.24}}, "run_times": ["r²SCAN+rVV10 relaxation, perturbation theory with a field and Allen–Feldman sums in our DFT code (96 atoms): 225 s on 16 vCPUs (AMD EPYC)."]}